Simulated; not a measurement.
{"formula": "CaNiCuZn", "space_group": "R3m", "property": "optical response and colour of a metal", "method": {"name": "r²SCAN", "program": "dft", "known_error": "In our tests on 21 metals, its reflectance near 633 nm missed the measured one by 4 percentage points in the median, but by 19 to 28 in copper, TiN and AuAl₂, and in an earlier test by 38 in VN."}, "notes": ["The spectrum is that of independent particles, without local fields or spin–orbit coupling. The free electrons' damping isn't calculated, but taken as 0.1 eV. The transitions between bands are smeared by 0.1 eV, and their lifetimes, which would smooth peaks and dips, are left out.", "A reflectance is a flat surface's at normal incidence, and the colour is that of its mirror reflection in daylight. They and ε are means over polarisations. The film is free-standing and has that mean ε, and the sunlight is AM1.5G. The sphere is far smaller than the wavelength, and a value for a range is a mean over photon energy.", "r²SCAN puts the filled d bands of Cu too high, so any transitions from them begin too low, in a true metal by some tenths of an eV.", "The lowest plasmon is taken as the first energy at which ε₁ rises through zero with an ε₂ under 2, or under 5 if that zero is sharp. The strongest peak of energy loss can lie far higher."], "values": {"unscreened_plasma_energy_of_free_electrons_eV": 5.61, "least_unscreened_plasma_energy_over_polarisations_eV": 3.48, "polarisation_of_plasmon_and_onset": "across c", "lowest_plasmon_eV": 6.41, "interband_onset_eV": null, "reflectance_percent": {"450 nm": 54, "550 nm": 60, "633 nm": 62, "650 nm": 62}, "permittivity_at_633_nm": {"ε1": -7.9, "ε2": 12}, "interband_ε2": {"0.5 eV": 55, "0.75 eV": 16, "1 eV": 16, "1.25 eV": 14, "1.5 eV": 12, "2 eV": 11, "3 eV": 6.0, "5 eV": 3.3}, "plasmonic_quality_−ε1/ε2_at_633_nm": 0.68, "colour_CIELAB": {"L*": 82, "a*": 1, "b*": 6, "C*": 6}, "sunlight_absorbed_by_an_opaque_piece_percent": 34, "daylight_through_a_10_nm_film_percent": 39, "width_of_hyperbolic_range_eV": 0.0, "absorption_of_a_small_sphere_in_water_um2_per_um3": {"400 to 700 nm": 23, "700 to 1350 nm": 6.3}, "mean_interband_ε2_from_800_to_2500_nm": 18}, "structure": {"cell": {"a": 4.144, "c": 14.684}, "sites": [["Ca", "3a", 0, 0, 0], ["Ni", "3a", 0, 0, 0.1887], ["Cu", "3a", 0, 0, 0.809], ["Zn", "3a", 0, 0, 0.5064]], "relaxed_in": "r²SCAN", "starting_structure": "a calculated one from the Alexandria database"}, "ground_state": {"method": "r²SCAN", "program": "dft", "energy_above_hull_meV_per_atom": 32, "magnetic_order": "none"}, "notes_on_the_results": {"notes": ["The free electrons' plasma energy is 5.61 eV (6.4 across c and 3.5 along c). The plasmon is given for light polarised across c, where the crystal conducts best. With the transitions between bands, the lowest plasmon lies at 6.41 eV, where that polarisation's ε₁ rises through zero and ε₂, with the free electrons' part, is 1.8. By axis, the lowest plasmons are: 6.41 eV across c and none under 8 eV (a zero at 0.81 eV is too damped) along c.", "For light polarised across c, the ε₂ of the transitions between bands is already over 1 at 0.3 eV, the lowest energy that is looked at, so no onset is given. A clear window, in which it stays under 1 just above the plasmon, is looked for only where the plasmon lies under 5 eV.", "At 633 nm, by axis, ε is −13 + 11i across c and 2.4 + 12i along c. Depending on the polarisation, it reflects 72% across c and 41% along c, a contrast of 31 points.", "Between 0.5 and 5 eV, a small sphere of it in water absorbs with its most prominent peak at 4.49 eV, where its cross-section for each volume is 121 μm² per μm³ and ε is −2.5 + 2.7i for the polarisation that absorbs most. The sphere's plasmon needs ε₁ near −3.5 and a small ε₂.", "From 2.38 eV to 4.22 eV, ε₁ is negative for one polarisation and positive for another, and that is the widest of several such stretches. But to count as hyperbolic it has to be larger in size than ε₂ in both, and no such range is 0.05 eV wide. Within that stretch it comes nearest at 3.08 eV, where ε is −6.5 + 5.7i across c and 2.5 + 6.7i along c."]}, "run_times": {"this_property": ["r²SCAN single point with independent-particle optics (4 atoms, 972 k-points, 63 bands, k·p interpolation between the k-points): 51 s on 4 vCPUs (Intel Xeon)."]}}